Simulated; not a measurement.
{"formula": "Mg2(BO3)F", "space_group": "Pnma", "property": "point defect", "of": {"defect": "S on F's site"}, "method": {"name": "r²SCAN supercell at one k-point, searched from several starting structures in PBEsol, relaxed in VASP, given its energies by single points in our DFT code, corrected for its size, and set against HSE06's band edges", "program": "VASP 6.6.1 for the supercells' structures, with our DFT code for their energies, our DFT code for the band edges and the permittivity, and pydefect 0.10.1 for the correction", "known_error": "Twenty-four acceptors' levels were 0.26 eV from measured ones on average, and mostly too deep; formation energies were 0.5 eV off for Schottky and Frenkel pairs, nearly all in halides, and a like calculation of neutral oxygen vacancies was 0.8 eV off. All those tests but the oxygen vacancies' had VASP's energies for the supercells, and not our DFT code's. The cells weren't relaxed again in our DFT code, which would usually change the energies only slightly. A capture's relaxation and emission peak are more sensitive to that."}, "notes": ["Charges from +3 to −1 were calculated, in a supercell of 112 atoms whose images lie 11.2 Å apart. There, at one mean-value k-point, away from Γ, VASP relaxed 16 defect structures with PBEsol, and then, with r²SCAN, the best at each charge that the defect held. A relaxation stops, often at its first step in the second functional, once it is predicted to gain under 4 meV more in the first or 8 meV in the second, and that gain is counted. One that runs out of steps may have up to 50 meV left. The size correction (after Kumagai and Oba) uses a static permittivity of 5.9 to 9.1 by axis.", "The remaining notes are on the crystal's structure and ground state.", "The gap in r²SCAN is typically 20 to 30% too narrow, by our tests."], "structure": {"cell": {"a": 9.328, "b": 3.091, "c": 9.41}, "sites": [["Mg", "4c", 0.1017, 0.25, 0.1813], ["Mg", "4c", 0.1345, 0.25, 0.57], ["B", "4c", 0.173, 0.25, 0.87], ["O", "4c", 0.0285, 0.25, 0.8571], ["O", "4c", 0.2387, 0.25, 0.0025], ["O", "4c", 0.2569, 0.25, 0.7483], ["F", "4c", 0.0081, 0.25, 0.39]], "relaxed_in": "r²SCAN", "starting_structure": "a measured one from the Crystallography Open Database"}, "values": {"host_band_gap_eV": 6.54, "stable_charges": [3, 1, 0, -1], "further_charges_may_be_stable": true, "transition_levels": [{"charges": "+3/+1", "above_valence_band_eV": 1.03, "below_conduction_band_eV": 5.51}, {"charges": "+1/0", "above_valence_band_eV": 1.92, "below_conduction_band_eV": 4.62}, {"charges": "0/-1", "above_valence_band_eV": 2.45, "below_conduction_band_eV": 4.09}], "formation_energy_with_fermi_level_at_valence_band_top_eV": {"+3": null, "+2": 0.68, "+1": null, "0": 3.4, "-1": 5.85}, "formation_energy_with_fermi_level_in_mid_gap_eV": 2.58, "growth_for_these_energies": {"favours_the_defect": "most", "chemical_potentials_from_elements_at_0_K_eV": {"S": 0.0, "F": -4.17}, "in_equilibrium_with": ["elemental S", "solid Mg₃(BO₃)F₃ from the Materials Project", "solid Mg₅(BO₃)₃F from the Materials Project", "solid MgS from the Materials Project"]}, "unpaired_electrons": {"+3": null, "+1": null, "0": 1, "-1": 0}, "capture_of_a_carrier": {"charge_before": 0, "captures": "electron", "zero_phonon_line_eV": 4.09, "relaxation_energy_eV": 1.45, "mean_phonon_energy_meV": 69, "huang_rhys_factor": null, "classical_barrier_to_nonradiative_capture_eV": null, "emission_peak_if_radiative_eV": 2.64, "emission_width_at_300_K_eV": 0.8}}, "ground_state": {"method": "r²SCAN", "program": "our DFT code", "energy_above_hull_meV_per_atom": 4, "magnetic_order": "none"}, "notes_on_the_results": {"notes": ["Aligned by the mean electrostatic potential, HSE06's valence-band top lies 0.91 eV below r²SCAN's, and its conduction-band bottom 0.25 eV above r²SCAN's, whose gap is 5.38 eV with the supercell's settings. Unless it is said below, a deep level stays put while those edges move, so its depth changes by that edge's shift.", "The formation energies and levels are from single points in our DFT code with r²SCAN, at the same k-point, on the structures that VASP relaxed: the perfect cell's and the defect's at charges of +3, +2, +1, 0 and −1. The elements' energies are our DFT code's too, as the chemical potentials are. The structures, the spins, the orbitals that decide which states count and the relaxation that follows a capture are VASP's. So are r²SCAN's own gap and band edges above, and the energy by which the perfect crystal traps a carrier, which therefore compares only roughly with the energies here.", "The level (+3/+1) takes more than one electron at once (negative U), and there the charge +2 lies 0.23 eV higher.", "At a charge of −1, it has 4 Mg at 2.30 to 2.33 Å, where F had 4 Mg at 2.06 to 2.15 Å, and lies 0.4 Å off the site, and one Mg atom has moved 0.8 Å away from the defect's site. At a charge of 0, with one unpaired electron and 61% of the atoms' spin on one S, it has 4 Mg at 2.37 to 2.46 Å and 1 O at 2.62 Å, where F had 4 Mg at 2.06 to 2.15 Å and 1 O at 2.81 Å, and lies 0.5 Å off the site, and one Mg atom has moved 0.9 Å away from the defect's site. At a charge of +1, it has 1 O at 1.77 Å, where F had 4 Mg at 2.06 to 2.15 Å (of which 4 Mg are now 2.35 to 2.67 Å away), and lies 0.6 Å off the site, and one Mg atom has moved 0.9 Å away from the defect's site. At a charge of +3, it has 2 O at 1.65 Å, where F had 4 Mg at 2.06 to 2.15 Å (of which 4 Mg are now 2.45 to 3.48 Å away), and lies 1.6 Å off the site, and one Mg atom has moved 1.6 Å away from the defect's site.", "These energies put the crystal 4 meV per atom above its competing phases of other formulas, which is within the functional's error, so it is taken as level with them, which narrows the chemical potentials' range or fixes them.", "At a charge of 0 the defect can capture an electron from the conduction-band bottom, which frees 4.09 eV. The atoms then move, by 2.3 amu^½ Å in mass-weighted distance, and give 1.45 eV to phonons, so the emission peaks at 2.64 eV. Of that relaxation, 0.49 eV is the correction for the cell's size, mostly for the ions' polarisation beyond it. The motion and its forces are only those within the cell. By the forces that set off that motion, the phonons' mean energy is 69 meV. That makes the band 0.75 eV wide at half its height in the cold, and 0.80 eV at 300 K. The classical barrier to capture and the Huang–Rhys factor are too sensitive to the small forces that were left on the initial structure to be given. Any error in HSE06's gap passes into these energies. Stiff modes rule the phonons' mean energy, so a Huang–Rhys factor made from it would be a lower bound. The electron is taken from its band's edge, though by this method it first traps itself in this crystal, by perhaps 0.83 eV, which would lower the zero-phonon line by as much. In our tests in GaN, this method's emission peaks were 0.15 to 0.9 eV too low.", "F₂ and O₂ are taken as no richer than at 1000 K and 1 bar, and all else is at 0 K. With the Fermi level near enough to the valence-band top, or less than 0.69 eV below the conduction-band bottom, its energy is below zero, so it would form until it had pushed the Fermi level back.", "The size correction reaches 2.6 eV, so the energy at a charge of +3 is less sure. By this method, the last hole at a charge of +3 is bound hardly more deeply, if at all, than one that traps itself in the perfect crystal, which gains 1.24 eV with its self-interaction avoided. So it may belong or pass to the host, and that charge may not be stable. No charge more positive than +3 was calculated, though it may reach one, so a level may be missing, and the formation energy too high. Only the nearest neighbours are listed, so longer bonds may be left out. HSE06 often makes so wide a gap too narrow, by a few tenths of an eV or, in the widest, by over 2 eV, so levels may lie further from one edge or both than is given, and one just inside the true gap may be missed. The edges' error also passes into the formation energies of charged states, and of those with a shallow or localised carrier.", "With two or more holes, this defect may have a lower structure than the search found, since the atoms around it can then bond or move in more ways than were tried. So the values that this is likeliest to change aren't given, and the others are for the structures that were found."]}, "run_times": {"this_property": ["Our DFT code, r²SCAN single point (28 atoms, 32 k-points): 9 s on 4 vCPUs (AMD EPYC).", "Our DFT code, HSE06 single point with band energies (28 atoms, 24 k-points, bands at 2 k-points): 66 s on 16 vCPUs (AMD EPYC).", "Our DFT code, r²SCAN single point with band energies (28 atoms, 108 k-points, bands at 4 k-points): 21 s on 4 vCPUs (AMD EPYC).", "Our DFT code, r²SCAN DFPT Γ-point phonons, permittivity and Born charges with their ground state (28 atoms, 32 k-points, further k-points of its own for the field's response): 67 s on 16 vCPUs (AMD EPYC).", "pydefect, finite-size charge corrections, 19 runs: 2 to 3 s each on 4 vCPUs (AMD EPYC), summing to 50 s.", "Our DFT code, r²SCAN single point, 6 runs (112 atoms, 1 k-point): from 30 s to 2.6 min (spin-polarised) on 4 vCPUs (Intel Xeon), summing to 7.9 min.", "Its runs, timed or not, include those on the perfect crystal, and any on an element, but not those behind its hull of competing phases."]}}